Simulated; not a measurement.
{"formula": "Ba2RhCu", "space_group": "R3m", "property": "optical response and colour of a metal", "method": {"name": "r²SCAN+rVV10", "program": "dft", "known_error": "In our tests on 21 metals, its reflectance near 633 nm missed the measured one by 4 percentage points in the median, but by 19 to 28 in copper, TiN and AuAl₂, and in an earlier test by 38 in VN."}, "notes": ["The spectrum is that of independent particles, without local fields or spin–orbit coupling. The free electrons' damping isn't calculated, but taken as 0.1 eV. The transitions between bands are smeared by 0.1 eV, and their lifetimes, which would smooth peaks and dips, are left out.", "A reflectance is a flat surface's at normal incidence, and the colour is that of its mirror reflection in daylight. They and ε are means over polarisations. The film is free-standing and has that mean ε, and the sunlight is AM1.5G. The sphere is far smaller than the wavelength, and a value for a range is a mean over photon energy.", "r²SCAN+rVV10 puts the filled d bands of Cu too high, so any transitions from them begin too low, in a true metal by some tenths of an eV. Local fields would change ε most for light polarised perpendicular to its layers.", "The lowest plasmon is taken as the first energy at which ε₁ rises through zero with an ε₂ under 2, or under 5 if that zero is sharp. The strongest peak of energy loss can lie far higher."], "values": {"unscreened_plasma_energy_of_free_electrons_eV": 2.03, "least_unscreened_plasma_energy_over_polarisations_eV": 1.77, "polarisation_of_plasmon_and_onset": "along c", "lowest_plasmon_eV": 7.62, "interband_onset_eV": null, "reflectance_percent": {"450 nm": 46, "550 nm": 45, "633 nm": 40, "650 nm": 40}, "permittivity_at_633_nm": {"ε1": 3.0, "ε2": 12}, "interband_ε2": {"0.5 eV": 52, "0.75 eV": 34, "1 eV": 22, "1.25 eV": 13, "1.5 eV": 11, "2 eV": 12, "3 eV": 7.4, "5 eV": 3.0}, "colour_CIELAB": {"L*": 72, "a*": -2, "b*": -1, "C*": 3}, "sunlight_absorbed_by_an_opaque_piece_percent": 52, "daylight_through_a_10_nm_film_percent": 34, "width_of_hyperbolic_range_eV": 0.0, "absorption_of_a_small_sphere_in_water_um2_per_um3": {"400 to 700 nm": 21, "700 to 1350 nm": 9.8}, "mean_interband_ε2_from_800_to_2500_nm": 24}, "structure": {"cell": {"a": 4.368, "c": 25.065}, "sites": [["Ba", "3a", 0, 0, 0], ["Ba", "3a", 0, 0, 0.1619], ["Rh", "3a", 0, 0, 0.4142], ["Cu", "3a", 0, 0, 0.7477]], "relaxed_in": "r²SCAN+rVV10", "starting_structure": "a calculated one from the Alexandria database"}, "ground_state": {"method": "r²SCAN+rVV10", "program": "dft", "energy_above_hull_meV_per_atom": 0, "magnetic_order": "none"}, "notes_on_the_results": {"notes": ["The free electrons' plasma energy is 2.03 eV (1.8 across c and 2.5 along c). The plasmon is given for light polarised along c, where the crystal conducts best. That polarisation's ε₁ first rises through zero at 1.37 eV, but with an ε₂ of 6.3 that is too damped to count as a plasmon. The lowest zero that is sharp, or has little loss, is the plasmon at 7.62 eV. By axis, the lowest plasmons are: 6.34 eV (a zero at 0.20 eV is too damped) across c and 7.62 eV (a zero at 1.37 eV is too damped) along c.", "Up to 8 eV, the mean ε₂ of the transitions between bands has local peaks of 53 at 0.5 eV and 14 at 2.2 eV. For light polarised along c, the ε₂ of the transitions between bands is already over 1 at 0.3 eV, the lowest energy that is looked at, so no onset is given. A clear window, in which it stays under 1 just above the plasmon, is looked for only where the plasmon lies under 5 eV.", "At 633 nm, by axis, ε is 2.1 + 14i across c and 5.0 + 7.5i along c. Depending on the polarisation, it reflects 45% across c and 31% along c, a contrast of 14 points.", "Between 0.5 and 5 eV, a small sphere of it in water absorbs with its most prominent peak at 4.60 eV, where its cross-section for each volume is 129 μm² per μm³ and ε is −2.2 + 2.4i for the polarisation that absorbs most. The sphere's plasmon needs ε₁ near −3.5 and a small ε₂.", "From 2.29 eV to 3.92 eV, ε₁ is negative for one polarisation and positive for another, and that is the widest of several such stretches. But to count as hyperbolic it has to be larger in size than ε₂ in both, and no such range is 0.05 eV wide. Within that stretch it comes nearest at 2.96 eV, where ε is −4.7 + 8.9i across c and 3.3 + 5.0i along c."]}, "run_times": {"this_property": ["r²SCAN+rVV10 single point with independent-particle optics (4 atoms, 500 k-points, 82 bands, k·p interpolation between the k-points): 58 s on 4 vCPUs (AMD EPYC)."]}}